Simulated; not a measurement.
{"formula": "Ba2LaAg5O6", "space_group": "C2/m", "property": "elastic stiffness", "method": {"name": "r²SCAN, from the stresses under small strains with the atoms relaxed, at 0 K", "program": "dft", "known_error": "In our tests of r²SCAN on semiconductors and insulators without moments, the bulk modulus was typically 6% from the measured one (167 crystals), and the shear modulus 4%, mostly too high (57)."}, "notes": ["The remaining notes are on the crystal's structure and ground state.", "r²SCAN puts Cu's and Ag's filled d levels too high, so such a compound's gap is typically 0.8 to 1.5 eV too narrow, and can close."], "caution": "Some of these results are doubtful; see the notes after them.", "values": {"bulk_modulus_GPa": null, "shear_modulus_GPa": null, "young_modulus_GPa": null, "poisson_ratio": null, "elastically_stable": null, "elastic_constants_GPa": null, "density_g_per_cm3": 7.3}, "structure": {"cell": {"a": 12.708, "b": 3.675, "c": 10.502, "beta": 103.43}, "sites": [["Ag", "2a", 0, 0, 0], ["Ag", "4i", 0.0208, 0, 0.7547], ["Ag", "4i", 0.3405, 0, 0.0597], ["Ba", "4i", 0.276, 0, 0.6986], ["La", "2d", 0, 0.5, 0.5], ["O", "4i", 0.1105, 0, 0.4394], ["O", "4i", 0.1548, 0, 0.1088], ["O", "4i", 0.3756, 0, 0.2887]], "relaxed_in": "r²SCAN", "starting_structure": "a calculated one from the Open Quantum Materials Database"}, "ground_state": {"method": "r²SCAN", "program": "dft", "energy_above_hull_meV_per_atom": 91, "magnetic_order": "none"}, "notes_on_the_results": {"notes": ["A strain of about 1% moves atoms by up to 0.43 Å, too far for the stresses to be taken as linear in it, so there are no reliable elastic constants. The crystal is very soft along that motion, or unstable. Atoms of the site O2, counting that element's sites in the structure's order, move furthest, one of them roughly along b, under the strain ε₂ = +1%, ε₄ = −1.5% (x along a and y in the plane of a and b).", "A linear fit to the stresses all the same gives, in GPa, C₁₁ = 100, C₁₂ = 33.8, C₁₃ = 64.0, C₂₂ = 83.6, C₂₃ = 43.5, C₃₃ = 139, C₄₄ = −62.9, C₅₅ = 28.7, C₆₆ = 4.2, C₁₅ = 24.0, C₂₅ = 17.7, C₃₅ = −0.6, C₄₆ = −41.4 (atoms relaxed under strains of about 1%, x along a and y in the plane of a and b). By those the crystal would be mechanically unstable, but such a fit can't show that it is. These numbers may be far off, and don't count as results."]}, "run_times": {"this_property": ["r²SCAN relaxation in a fixed cell for the elastic constants, 8 runs (14 atoms, 96 k-points): from 15 s (5 steps) to 51 s (8 steps) on 16 vCPUs (Intel Xeon), summing to 4.2 min."]}}